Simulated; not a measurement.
{"formula": "V3As2", "space_group": "C2/m", "property": "relaxed structure and formation energy", "method": {"name": "r²SCAN", "program": "dft", "known_error": "On magnetic metals in our tests, it missed measured formation enthalpies by 0.08 eV per atom and volumes by 2% on average. Its competing phases and elements may have used any of our builds. Put on one zero, their energies agreed within 0.13 meV per atom in nine of ten, but about one magnetic run in fifty ended in another state."}, "notes": ["A learned potential took the relaxation's first steps, and DFT finished it. No distortion of lower symmetry was looked for, except any that an order of spins or orbitals brings, so the crystal may be unstable against one.", "The hull is built from a list of measured and predicted phases of these elements, in the same method. Most of those were relaxed by a learned potential and then loosely by DFT, which in a few left the potential's cell as it was.", "In our tests the cohesive energies of 22 transition metals missed by 0.4 eV per atom on average, and a compound carries its elements' errors in proportion.", "The states at the Fermi level are averaged over about 0.1 eV.", "A label such as V1 counts that element's sites, in the structure's order.", "The formation energy is relative to bcc V and black As (not its usual form).", "r²SCAN can give a metal moments that are too large, or that the real one lacks, and can choose the wrong order.", "r²SCAN's large moments on V made several metals' volumes over 5% too large in our tests."], "values": {"formation_energy_eV_per_atom": -0.61, "energy_above_hull_meV_per_atom": 2, "cohesive_energy_eV_per_atom": 4.56, "band_gap_eV": 0.0, "states_at_fermi_level_per_eV_per_atom": 0.46, "unenhanced_sommerfeld_coefficient_mJ_per_K2_per_mol_of_atoms": 1.08, "density_g_per_cm3": 6.6, "volume_Å3_per_atom": 15.22, "magnetic_order": "antiferromagnetic", "kind_of_order_is_decided_in_this_method": true, "net_moment_μB_per_formula_unit": 0.0, "dimensions_of_bonding": 3, "is_polar": false, "nearest_neighbours_Å": {"V–As": 2.47}, "neighbours": {"V1": "6 As (2 at 2.51 and 4 at 2.66 Å) and 4 V (2 at 3.08 and 2 at 3.35 Å) [VAs₆ octahedron, angles 78 to 102°]", "V2": "4 As (2 at 2.58 and 2 at 2.71 Å) and 10 V (4 at 2.65, 4 at 2.85 and 2 at 3.35 Å)", "V3": "5 As (1 at 2.47, 2 at 2.51 and 2 at 2.53 Å) and 9 V (2 at 2.65 and 7 at 3.08 to 3.35 Å)", "V4": "5 As (2 at 2.51, 1 at 2.57 and 2 at 2.58 Å) and 8 V at 2.85 to 3.35 Å", "As1": "7 V (1 at 2.47, 5 at 2.51 and 1 at 2.58 Å)", "As2": "8 V at 2.53 to 2.71 Å"}, "lowest_mixture_of_other_formulas": [{"formula": "V4As3", "space_group": "C2/m", "share_of_atoms": 0.84, "formation_energy_eV_per_atom": -0.629, "structure_is_from": "the Materials Project"}, {"formula": "V3As", "space_group": "Pm-3n", "share_of_atoms": 0.16, "formation_energy_eV_per_atom": -0.527, "structure_is_from": "the Materials Project"}], "energy_above_that_mixture_meV_per_atom": 2}, "measured": ["Measured on V3As2 (P4/m): volume 14.78 Å³/atom (diffraction)."], "structure": {"cell": {"a": 13.179, "b": 3.351, "c": 9.252, "beta": 131.83}, "sites": [["V", "2a", 0, 0, 0], ["V", "2d", 0, 0.5, 0.5], ["V", "4i", 0.1107, 0, 0.4165], ["V", "4i", 0.1987, 0, 0.8223], ["As", "4i", 0.2429, 0, 0.315], ["As", "4i", 0.4407, 0, 0.1575]], "relaxed_in": "r²SCAN", "before_relaxation": {"source": "a guess, made by putting other elements into another crystal's structure, and relaxing or resizing it with learned potentials", "space_group": "C2/m", "cell": {"a": 12.93, "b": 3.327, "c": 9.232, "beta": 131.67}, "sites": [["V", "2a", 0, 0, 0], ["V", "2d", 0, 0.5, 0.5], ["V", "4i", 0.1137, 0, 0.4202], ["V", "4i", 0.2005, 0, 0.8269], ["As", "4i", 0.2429, 0, 0.314], ["As", "4i", 0.4431, 0, 0.1597]]}}, "notes_on_the_results": {"notes": ["Through its 4 to 6 As, each V shares faces with 0 to 2 V, edges with 8 to 11 V, and corners with 10 to 18 V (V–As–V 123 to 159°).", "Another structure of this formula, a measured one (COD 1529103) in space group P4/m, lies 1 meV per atom below the crystal, which counts as a tie, and has nearly the same volume.", "The relaxed crystal is itself among the listed phases, one built by analogy with a form of Mn₃As₂."]}, "run_times": {"relaxation_and_ground_state": ["The learned potential PET-OMat, first guess at the structure, which DFT may not use (10 atoms): 9 s on 4 vCPUs (AMD EPYC).", "r²SCAN single point (10 atoms, 81 k-points, spin-polarised): 67 s on 4 vCPUs (Intel Xeon).", "r²SCAN single point, 5 runs (10 atoms, 240 k-points, spin-polarised, light settings): 50 s to 1.9 min each on 16 vCPUs, summing to 7.0 min.", "r²SCAN relaxation, 5 runs (spin-polarised): from 29 s (10 atoms, 300 k-points, 7 steps) to 1.8 min (20 atoms, 144 k-points, 7 steps) on 16 vCPUs, summing to 4.4 min.", "r²SCAN single point (10 atoms, 240 k-points, light settings): 14 s on 4 vCPUs (Intel Xeon).", "r²SCAN single point, 35 runs (spin-polarised): from 4 s (10 atoms, 240 k-points, light settings) to 94 s (20 atoms, 324 k-points) on 16 vCPUs, summing to 12 min.", "r²SCAN single point with band energies (20 atoms, 324 k-points, bands at 231 k-points, spin-polarised): 56 s on 16 vCPUs (AMD EPYC).", "Together these used 6.5 vCPU-hours."]}}